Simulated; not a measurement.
{"material": "amorphous Ti₀.₈Si₀.₂O₁.₇₁N₀.₁₉ on 4H-SiC", "family": "amorphous insulators on GaN and silicon carbide", "design": {"channel": "4H-SiC", "host": "Ti", "guest": "Si", "share": 0.2, "nitrogen": 0.1}, "what": "one cell of amorphous Ti₀.₈Si₀.₂O₁.₇₁N₀.₁₉", "formula": "Ti28N6O61Si7", "method": "Quenched from the melt with the learned potential PET-MAD, which also gave the vibrations, and relaxed with its cell in r²SCAN (our DFT code). The gap with vibrations is from one snapshot, so its difference from the gap at rest is noisy. A gap is at Γ. It passes over one filled level for every 20 anions, and up to as many empty ones that are spread over fewer than ten atoms. The number of empty levels that are passed over is 3 in r²SCAN, 2 in HSE06, and in dielectric-dependent PBE0 2 at rest and 1 in the snapshot. So those four gaps may not all end on the same level. With 1 empty level passed over in each, and the same filled ones, the gaps would be 3.05, 4.13, 4.86 and 4.75 eV. Our DFT code is version 0.2.0, and VASP is version 6.6.1, in our patched build r10. PET-MAD gives forces in two ways, as the gradient of its energy and by a quicker direct prediction, which needn't agree with it. This cell was quenched with the gradient, and the glasses in the method's own check against measurements with the direct forces. The optical permittivity is from r²SCAN in VASP.", "check_against_measurements": {"summary": "Barriers for holes were compared with 18 photoemission values from three groups, mostly of simple oxides on GaN. A change of insulator within one group's values was 0.63 eV off, against 1.03 eV for predicting no change, but among the metal oxides alone it was hardly better than predicting no change. Barriers for electrons failed the same check (1.6 eV off, no better than no change), and oxynitrides, the interface's own dipole and the other properties are unchecked.", "properties": {"barrier for holes": {"bar": "missed, with an error in a change of 0.63 eV, where 0.5 was allowed and predicting no change gives 1.03", "least_change_taken_as_resolved": "0.65 eV"}}, "failed": {"barrier for electrons": "an error in a change of 1.63 eV, against a bar of 0.50 and 1.60 for predicting no change"}}, "known_limit": "Against 12 measured cases on GaN and SiC, ten of this method's conduction edges were within about 0.8 eV, as often high as low. MgO's was about 3 eV too low, and that of an oxide of Al and Ti 1.5 eV too high. So a change in the barrier for electrons between insulators was no better than predicting none.", "caveats": ["By our own rule, a cell is partly crystallised if its cations' strongest Bragg peak is over half a perfect crystal's. Glassy ones have 0.15 to 0.4 of it, and some lie between.", "The hybrid's gaps of these glasses can miss those of real films by about 2 eV either way. Silica's is 9.9 eV against a measured 8.9 (Afanas'ev and Stesmans, 2000), and MgO's barriers on GaN are 2.3 eV for holes and 0.1 for electrons, against a measured 1.2 and 2.8 (Supardan and colleagues, 2019)."], "quench_ps": 13.8, "partly_crystallised": false, "density_g_cm3": 2.918, "optical_permittivity_zz": 4.072, "gap_ev": {"r2scan": 3.179, "hse06": 4.236, "dielectric_dependent_pbe0": 4.96, "dielectric_dependent_pbe0_with_vibrations": 4.748}, "cations": {"Si": {"anions_around": 4.0, "median_bond_angstrom": 1.634}, "Ti": {"anions_around": 4.929, "median_bond_angstrom": 1.888}}, "largest_force_left_ev_angstrom": 0.057, "structure_from_learned_potential": {"lattice_angstrom": [[11.4, 0.0, 0.0], [0.0, 11.4, 0.0], [0.0, 0.0, 11.4]], "sites_fractional": [["O", 0.8516, 0.7459, 0.68], ["O", 0.6637, 0.8377, 0.3143], ["Ti", 0.3504, 0.0758, 0.3063], ["O", 0.8724, 0.3112, 0.2239], ["Ti", 0.8962, 0.0141, 0.5508], ["O", 0.1549, 0.1979, 0.0185], ["N", 0.5983, 0.4796, 0.8822], ["O", 0.3163, 0.7236, 0.5388], ["O", 0.367, 0.5032, 0.9918], ["Ti", 0.0821, 0.5165, 0.7069], ["Si", 0.6857, 0.5798, 0.9473], ["Ti", 0.3033, 0.6185, 0.8679], ["O", 0.4434, 0.4138, 0.1651], ["O", 0.926, 0.8265, 0.8929], ["Si", 0.7432, 0.184, 0.6147], ["O", 0.6224, 0.8885, 0.8863], ["O", 0.8376, 0.1813, 0.5034], ["Ti", 0.06, 0.3674, 0.2042], ["Ti", 0.631, 0.8206, 0.0286], ["O", 0.3376, 0.7708, 0.8782], ["O", 0.975, 0.553, 0.5837], ["O", 0.2648, 0.1757, 0.4126], ["O", 0.9941, 0.681, 0.0966], ["O", 0.1932, 0.6328, 0.7347], ["Ti", 0.3258, 0.6545, 0.3553], ["O", 0.8194, 0.0543, 0.8685], ["Ti", 0.677, 0.0097, 0.7906], ["Ti", 0.0324, 0.682, 0.279], ["O", 0.4785, 0.3379, 0.7342], ["O", 0.5496, 0.4133, 0.3828], ["O", 0.9747, 0.9772, 0.6902], ["O", 0.526, 0.8703, 0.1344], ["N", 0.8543, 0.8792, 0.4713], ["O", 0.6069, 0.5029, 0.6333], ["Ti", 0.2159, 0.8409, 0.518], ["Si", 0.5272, 0.858, 0.2783], ["O", 0.8125, 0.2481, 0.7257], ["Si", 0.8592, 0.1914, 0.8466], ["Ti", 0.8136, 0.8907, 0.3133], ["Ti", 0.5485, 0.3139, 0.2569], ["Ti", 0.1344, 0.2611, 0.8712], ["O", 0.0223, 0.3405, 0.4146], ["Ti", 0.4334, 0.1959, 0.7918], ["N", 0.4046, 0.5582, 0.7432], ["O", 0.4425, 0.1988, 0.2589], ["Ti", 0.6459, 0.4123, 0.5069], ["Ti", 0.9934, 0.9805, 0.8433], ["Ti", 0.9268, 0.7399, 0.5369], ["Ti", 0.1199, 0.0927, 0.1264], ["O", 0.5894, 0.1318, 0.8048], ["O", 0.6457, 0.3506, 0.1136], ["O", 0.4498, 0.7495, 0.326], ["O", 0.0079, 0.9853, 0.0552], ["O", 0.9626, 0.6053, 0.8324], ["O", 0.2559, 0.9361, 0.6534], ["O", 0.2537, 0.0322, 0.1864], ["O", 0.2118, 0.3957, 0.1583], ["O", 0.3049, 0.5982, 0.2057], ["N", 0.7387, 0.0369, 0.6364], ["O", 0.6079, 0.6618, 0.0353], ["O", 0.7464, 0.6788, 0.865], ["O", 0.3818, 0.0311, 0.8513], ["Ti", 0.9441, 0.4918, 0.4351], ["Si", 0.527, 0.4709, 0.7492], ["O", 0.3481, 0.5315, 0.4514], ["Ti", 0.2762, 0.0887, 0.567], ["O", 0.8238, 0.2677, 0.9577], ["O", 0.01, 0.0699, 0.4385], ["O", 0.1719, 0.7298, 0.3555], ["O", 0.0772, 0.1961, 0.2427], ["O", 0.9608, 0.8393, 0.2406], ["O", 0.8173, 0.045, 0.2809], ["O", 0.7947, 0.4414, 0.4512], ["O", 0.639, 0.2674, 0.5713], ["O", 0.7954, 0.5209, 0.019], ["O", 0.001, 0.162, 0.8393], ["O", 0.2654, 0.2357, 0.805], ["O", 0.4757, 0.9791, 0.329], ["O", 0.1668, 0.5884, 0.9647], ["O", 0.1891, 0.4546, 0.6114], ["Ti", 0.8202, 0.3692, 0.0779], ["Ti", 0.8236, 0.1961, 0.3334], ["O", 0.4596, 0.2641, 0.9524], ["O", 0.7805, 0.8519, 0.0941], ["O", 0.1438, 0.1747, 0.5927], ["N", 0.9177, 0.6579, 0.3888], ["Ti", 0.2919, 0.9176, 0.8162], ["O", 0.0686, 0.7979, 0.5616], ["Ti", 0.1002, 0.1997, 0.4387], ["Ti", 0.9368, 0.8405, 0.0777], ["Ti", 0.0189, 0.5552, 0.9861], ["Si", 0.8727, 0.715, 0.8138], ["N", 0.9912, 0.4115, 0.064], ["O", 0.1438, 0.9552, 0.8689], ["O", 0.0413, 0.5148, 0.2822], ["O", 0.4033, 0.1368, 0.636], ["Si", 0.3215, 0.4812, 0.1295], ["O", 0.2715, 0.9668, 0.4372], ["O", 0.0766, 0.4065, 0.8269], ["Ti", 0.5146, 0.3916, 0.0071], ["Ti", 0.3079, 0.5675, 0.6082], ["O", 0.6772, 0.2287, 0.322]]}, "structure_after_r2scan": {"lattice_angstrom": [[11.452, -0.259, -0.105], [-0.259, 11.468, 0.19], [-0.105, 0.19, 11.262]], "sites_fractional": [["O", 0.8551, 0.7421, 0.6779], ["O", 0.6606, 0.8485, 0.313], ["Ti", 0.3445, 0.0731, 0.3042], ["O", 0.8668, 0.3144, 0.228], ["Ti", 0.8894, 0.0119, 0.551], ["O", 0.1589, 0.2082, 0.0189], ["N", 0.5969, 0.4787, 0.8839], ["O", 0.3172, 0.7214, 0.5405], ["O", 0.3632, 0.4981, 0.9902], ["Ti", 0.0804, 0.5158, 0.7082], ["Si", 0.6861, 0.5785, 0.9504], ["Ti", 0.3051, 0.616, 0.8681], ["O", 0.4432, 0.4146, 0.1672], ["O", 0.9266, 0.8261, 0.893], ["Si", 0.7472, 0.184, 0.6142], ["O", 0.6182, 0.8799, 0.8808], ["O", 0.8392, 0.183, 0.5018], ["Ti", 0.0591, 0.3716, 0.2155], ["Ti", 0.6304, 0.8128, 0.0264], ["O", 0.3428, 0.7677, 0.8791], ["O", 0.9707, 0.5502, 0.5863], ["O", 0.2574, 0.1719, 0.4101], ["O", 0.9967, 0.6897, 0.0981], ["O", 0.1965, 0.6303, 0.7346], ["Ti", 0.3254, 0.6555, 0.3521], ["O", 0.8169, 0.0509, 0.8717], ["Ti", 0.6726, 0.0094, 0.7915], ["Ti", 0.0349, 0.6875, 0.2771], ["O", 0.4818, 0.3381, 0.73], ["O", 0.5538, 0.4118, 0.3844], ["O", 0.9723, 0.9771, 0.6894], ["O", 0.5243, 0.8607, 0.1258], ["N", 0.8542, 0.8772, 0.4681], ["O", 0.6112, 0.5069, 0.6327], ["Ti", 0.2206, 0.8367, 0.5174], ["Si", 0.5255, 0.8613, 0.2716], ["O", 0.82, 0.2452, 0.7258], ["Si", 0.8625, 0.1876, 0.8511], ["Ti", 0.8139, 0.8932, 0.3072], ["Ti", 0.5484, 0.3138, 0.2597], ["Ti", 0.1408, 0.26, 0.8652], ["O", 0.0288, 0.3452, 0.4085], ["Ti", 0.4363, 0.1956, 0.7924], ["N", 0.4048, 0.5541, 0.7426], ["O", 0.434, 0.2029, 0.2622], ["Ti", 0.65, 0.4142, 0.511], ["Ti", 0.996, 0.9816, 0.8451], ["Ti", 0.9256, 0.7401, 0.5328], ["Ti", 0.1118, 0.1018, 0.1267], ["O", 0.5907, 0.131, 0.8052], ["O", 0.6403, 0.349, 0.1142], ["O", 0.4514, 0.7524, 0.3315], ["O", 0.0036, 0.9922, 0.0461], ["O", 0.9635, 0.6072, 0.837], ["O", 0.2585, 0.9306, 0.654], ["O", 0.2405, 0.0355, 0.1857], ["O", 0.2098, 0.3991, 0.1674], ["O", 0.3137, 0.6002, 0.2013], ["N", 0.736, 0.0366, 0.6365], ["O", 0.6103, 0.6538, 0.0395], ["O", 0.7473, 0.6802, 0.8667], ["O", 0.3822, 0.028, 0.852], ["Ti", 0.9462, 0.4931, 0.4354], ["Si", 0.5275, 0.4725, 0.747], ["O", 0.3468, 0.5317, 0.452], ["Ti", 0.2748, 0.0877, 0.5668], ["O", 0.8288, 0.263, 0.9607], ["O", 0.0075, 0.0722, 0.4442], ["O", 0.1783, 0.7337, 0.3506], ["O", 0.07, 0.1996, 0.2413], ["O", 0.9637, 0.8457, 0.2403], ["O", 0.8198, 0.0475, 0.2774], ["O", 0.7974, 0.4365, 0.4496], ["O", 0.6446, 0.2674, 0.5737], ["O", 0.7959, 0.5212, 0.0219], ["O", 0.0027, 0.1597, 0.8424], ["O", 0.271, 0.2343, 0.8021], ["O", 0.4701, 0.9804, 0.3084], ["O", 0.169, 0.5908, 0.9686], ["O", 0.1799, 0.4555, 0.6098], ["Ti", 0.8225, 0.3691, 0.0765], ["Ti", 0.8145, 0.1952, 0.333], ["O", 0.4569, 0.2587, 0.9536], ["O", 0.7792, 0.85, 0.0967], ["O", 0.1484, 0.1738, 0.5971], ["N", 0.9186, 0.6564, 0.3868], ["Ti", 0.2911, 0.9128, 0.8191], ["O", 0.071, 0.7959, 0.5562], ["Ti", 0.0997, 0.2023, 0.442], ["Ti", 0.9347, 0.8447, 0.0778], ["Ti", 0.0203, 0.5642, 0.9937], ["Si", 0.8748, 0.7137, 0.8147], ["N", 0.9884, 0.4179, 0.0708], ["O", 0.1453, 0.9527, 0.8677], ["O", 0.0455, 0.5244, 0.2839], ["O", 0.4032, 0.1384, 0.6336], ["Si", 0.3236, 0.4812, 0.1318], ["O", 0.2774, 0.9666, 0.4362], ["O", 0.0788, 0.4023, 0.8275], ["Ti", 0.5104, 0.3883, 0.0081], ["Ti", 0.3064, 0.5645, 0.6072], ["O", 0.6677, 0.218, 0.3233]]}, "run_times": ["r²SCAN and HSE06 on the channel's crystal in our DFT code (8 atoms): 8 s on 16 vCPUs (Intel Xeon).", "melt and quench of the insulator on the channel with PET-MAD, 10 runs (281 atoms): 1,160 to 2,213 s each on 16 vCPUs (AMD EPYC).", "r²SCAN relaxation of the stack in our DFT code, 10 runs (377 atoms): 191 to 463 s each on 16 vCPUs (AMD EPYC, Intel Xeon).", "melt, quench and vibrations of the glass with PET-MAD, on its energy's gradient, 6 runs (102 atoms): 2,100 to 6,416 s each on 4 vCPUs (AMD EPYC, Intel Xeon).", "r²SCAN relaxation of the glass in our DFT code, 6 runs (102 atoms): 145 to 628 s each on 16 vCPUs (AMD EPYC, Intel Xeon).", "levels of the glass in our DFT code, once with HSE06 and twice with dielectric-dependent PBE0, 6 runs (102 atoms): 297 to 388 s each on 16 vCPUs (AMD EPYC)."]}